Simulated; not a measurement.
{"material": "amorphous Al₆₆Ta₂₀Hf₁₄ oxide", "family": "amorphous high-κ oxides", "design": {"base": "Al", "second": "Hf", "second_percent": 14, "third": "Ta", "third_percent": 20, "fourth": null, "fourth_percent": 0, "nitrogen": 0}, "nominal_atomic_percent": {"Al": 23.83, "Hf": 5.05, "O": 63.9, "Ta": 7.22}, "method": "One cell of this glass, which learned potentials quenched from the melt and DFT then relaxed. One cell's values scatter about the glass's. Springs kept the hot anions from pairing. So fast a quench leaves more disorder than a real glass has, and the composition may really crystallise or unmix. VASP then calculated the cells in r²SCAN+rVV10 at one k-point, without spin. A cell counts as relaxed if no force is over 0.15 eV/Å. A learned potential proposes how the ions follow a strain or a field, and directions in which it slides are pinned. That can leave one cell's modulus a fifth too high. The moduli are Voigt's averages, an upper bound. Neighbours are counted within 1.32 times the cation's usual distance to its three nearest anions, and their means are over the cations. The mean bond length averages each kind of bond's median. The formation energy is from the elements' crystals and molecules, whose runs had their own cutoff and k-meshes, with no correction. The electrons' responses are plain r²SCAN's. The spectrum is of independent electrons on a finer mesh, with the empty bands raised by HSE06's shift. Tauc's line is fitted where α is 30,000 to 200,000 per cm, and no gap is given where it ends well below the cells' lowest transitions. The index is at 633 nm, from ε∞ in a finite field, with that spectrum's dispersion.", "check_against_measurements": {"summary": "Against measurements on dense films and bulk glasses of oxides and oxynitrides, this method's mean error, and its root-mean-square error in a change, were: density 1% low and 5% (45 cases); Young's modulus 18% low and 21% (29 cases); index 1% high and 3% (34 cases); dielectric constant κ 3% low and 37% (76 cases); Tauc gap 13% low and 23% (31 cases, and 1 with no value). Over amorphous materials of all sorts, they were 1% high and 2% for 50 bond lengths, and 1% high and 13% for 53 coordination numbers. No formation energy or thermal conductivity was compared.", "properties": {"density": {"bar": "met", "least_change_taken_as_resolved": "12%"}, "Young's modulus": {"bar": "missed, with an error in a change of 21% (23% among films), against a bar of 11% and 64% for predicting no change", "least_change_taken_as_resolved": "26%"}, "refractive index": {"bar": "missed, with an error in a change of 4.1% among films, against a bar of 3.5% and 19% for predicting no change", "least_change_taken_as_resolved": "7%"}, "dielectric constant κ": {"bar": "missed, with an error in a change of 37% (45% among films), against a bar of 15% and 90% for predicting no change", "least_change_taken_as_resolved": "57%"}, "Tauc gap": {"bar": "missed, with an error in a change of 23%, against a bar of 9% and 39% for predicting no change", "least_change_taken_as_resolved": "26%"}, "mean bond length": {"bar": "missed, with an error in a change of 2.7% among films, against a bar of 2% and 22% for predicting no change", "least_change_taken_as_resolved": "4%"}, "mean coordination number": {"bar": "missed, with an error in a change of 13% (15% among films), against a bar of 10% and 69% for predicting no change", "least_change_taken_as_resolved": "17%"}}}, "atoms_in_the_cell": {"Al": 23, "Hf": 5, "O": 62, "Ta": 7}, "density_g_per_cm3": 5.839, "youngs_modulus_gpa": 190.593, "mean_coordination": 5.371, "mean_bond_length_angstrom": 1.937, "formation_energy_ev_per_atom": -3.265, "static_dielectric_constant": 14.659, "refractive_index": 1.906, "tauc_gap_ev": 5.032, "bulk_modulus_gpa": 158.828, "shear_modulus_gpa": 73.305, "electronic_dielectric_constant": 3.54, "hse06_gap_between_levels_at_gamma_ev": 5.107, "failures": [], "structure_from_the_learned_potential": {"cubic_cell_side_angstrom": 10.253, "positions_angstrom": {"Al": [[7.46, 8.95, 6.078], [10.091, 8.225, 1.815], [3.712, 9.794, 10.243], [5.316, 8.235, 7.625], [3.945, 3.354, 6.414], [6.559, 4.3, 10.095], [3.109, 1.543, 2.101], [7.983, 7.778, 8.497], [3.173, 5.442, 7.868], [8.788, 0.51, 0.597], [6.748, 8.757, 1.321], [8.969, 6.444, 0.344], [0.335, 8.514, 6.329], [3.345, 5.923, 3.261], [9.358, 3.586, 0.549], [5.159, 7.884, 4.176], [1.278, 7.852, 9.144], [6.416, 5.481, 6.976], [0.157, 5.168, 8.642], [3.6, 0.841, 7.377], [3.303, 2.548, 9.534], [8.339, 10.049, 3.611], [0.73, 0.548, 8.378]], "Hf": [[6.286, 1.705, 1.363], [5.635, 1.014, 4.556], [1.773, 4.438, 1.542], [6.156, 0.951, 8.494], [8.844, 3.228, 3.63]], "O": [[2.739, 1.77, 6.079], [5.196, 0.717, 6.491], [3.038, 4.328, 9.322], [3.018, 10.05, 1.711], [9.101, 9.657, 1.97], [6.461, 7.627, 2.904], [6.53, 6.911, 7.954], [4.362, 2.393, 8.011], [6.541, 2.579, 9.691], [1.576, 6.267, 8.371], [5.051, 8.511, 0.604], [0.375, 5.15, 0.252], [9.067, 6.824, 2.161], [2.366, 1.102, 8.765], [8.525, 8.361, 4.421], [2.389, 2.598, 0.901], [0.034, 3.566, 2.123], [4.766, 4.871, 7.044], [6.917, 2.374, 3.406], [7.301, 4.765, 3.169], [10.145, 4.565, 6.93], [9.449, 5.253, 4.313], [4.356, 9.709, 8.414], [4.021, 7.029, 8.313], [5.757, 3.705, 1.407], [7.214, 6.071, 5.496], [7.065, 0.124, 0.108], [7.37, 0.169, 5.109], [3.408, 7.596, 3.871], [7.71, 7.814, 0.098], [0.108, 7.795, 0.179], [5.516, 5.718, 10.142], [9.119, 6.396, 8.766], [7.317, 4.283, 7.927], [9.55, 1.15, 4.017], [4.446, 9.68, 4.071], [3.089, 6.191, 1.431], [5.034, 3.036, 5.039], [4.692, 1.837, 2.77], [0.151, 1.404, 6.91], [6.841, 9.269, 7.875], [5.731, 8.201, 5.833], [0.91, 6.978, 5.761], [8.925, 8.421, 6.966], [2.131, 1.111, 3.544], [4.493, 1.196, 0.13], [0.643, 3.219, 4.701], [4.987, 5.75, 3.942], [8.438, 2.133, 1.263], [6.745, 10.202, 2.571], [8.314, 3.161, 5.554], [7.848, 1.471, 7.679], [2.686, 8.365, 10.028], [1.283, 9.63, 5.186], [1.065, 9.085, 7.86], [10.021, 0.47, 9.741], [9.761, 3.383, 9.054], [3.544, 4.118, 2.791], [1.202, 8.335, 2.809], [1.658, 5.436, 3.514], [8.101, 4.834, 0.469], [2.515, 4.563, 6.323]], "Ta": [[0.952, 1.453, 5.149], [5.437, 3.943, 3.305], [7.983, 6.491, 3.844], [8.678, 3.102, 7.363], [2.519, 9.354, 3.531], [4.154, 6.916, 0.026], [0.884, 5.194, 5.323]]}}, "structure_relaxed_by_dft": {"cubic_cell_side_angstrom": 10.236, "positions_angstrom": {"Al": [[7.442, 8.943, 6.075], [10.08, 8.208, 1.809], [3.705, 9.776, 10.23], [5.304, 8.217, 7.608], [3.949, 3.346, 6.406], [6.549, 4.291, 10.058], [3.1, 1.546, 2.102], [7.97, 7.771, 8.494], [3.174, 5.436, 7.846], [8.778, 0.503, 0.601], [6.732, 8.741, 1.322], [8.962, 6.423, 0.34], [0.325, 8.51, 6.306], [3.332, 5.906, 3.255], [9.345, 3.577, 0.551], [5.144, 7.843, 4.169], [1.268, 7.844, 9.114], [6.415, 5.47, 6.976], [0.159, 5.158, 8.62], [3.587, 0.838, 7.36], [3.301, 2.547, 9.52], [8.329, 10.04, 3.608], [0.729, 0.553, 8.36]], "Hf": [[6.276, 1.701, 1.361], [5.626, 1.006, 4.544], [1.767, 4.435, 1.542], [6.137, 0.94, 8.483], [8.826, 3.235, 3.625]], "O": [[2.727, 1.78, 6.071], [5.174, 0.699, 6.471], [3.036, 4.321, 9.299], [3.002, 10.037, 1.707], [9.097, 9.644, 1.976], [6.456, 7.62, 2.895], [6.522, 6.903, 7.945], [4.362, 2.38, 8.0], [6.531, 2.567, 9.674], [1.58, 6.257, 8.356], [5.041, 8.499, 0.608], [0.37, 5.144, 0.246], [9.062, 6.804, 2.157], [2.359, 1.113, 8.749], [8.524, 8.356, 4.421], [2.384, 2.597, 0.898], [0.026, 3.571, 2.126], [4.77, 4.856, 7.042], [6.904, 2.373, 3.401], [7.288, 4.762, 3.164], [10.13, 4.548, 6.92], [9.432, 5.253, 4.309], [4.348, 9.697, 8.409], [4.01, 7.03, 8.275], [5.749, 3.699, 1.399], [7.211, 6.054, 5.499], [7.055, 0.115, 0.115], [7.363, 0.176, 5.104], [3.385, 7.571, 3.883], [7.7, 7.8, 0.105], [0.111, 7.784, 0.173], [5.498, 5.708, 10.113], [9.105, 6.385, 8.744], [7.303, 4.275, 7.947], [9.53, 1.155, 4.009], [4.439, 9.647, 4.05], [3.081, 6.185, 1.432], [5.037, 3.028, 5.036], [4.685, 1.829, 2.772], [0.142, 1.411, 6.898], [6.825, 9.255, 7.868], [5.718, 8.191, 5.818], [0.895, 6.974, 5.757], [8.91, 8.423, 6.965], [2.127, 1.116, 3.54], [4.481, 1.195, 0.138], [0.637, 3.226, 4.687], [4.982, 5.757, 3.93], [8.426, 2.126, 1.263], [6.74, 10.188, 2.573], [8.294, 3.166, 5.55], [7.833, 1.451, 7.667], [2.678, 8.351, 10.0], [1.272, 9.62, 5.166], [1.073, 9.08, 7.831], [10.002, 0.457, 9.72], [9.754, 3.365, 9.041], [3.538, 4.103, 2.791], [1.213, 8.282, 2.797], [1.648, 5.419, 3.501], [8.086, 4.821, 0.468], [2.524, 4.564, 6.298]], "Ta": [[0.946, 1.459, 5.133], [5.437, 3.932, 3.3], [7.977, 6.49, 3.841], [8.662, 3.084, 7.359], [2.513, 9.329, 3.521], [4.136, 6.908, 0.018], [0.883, 5.187, 5.315]]}}, "run_times": ["melt and quench on the learned potential PET-MAD-S 1.6 (with VASP's single points, to correct its pressure), 6 runs (97 to 102 atoms): 5,103 to 6,794 s each on 4 vCPUs (AMD EPYC).", "r²SCAN+rVV10 relaxation in VASP, 6 runs (97 to 102 atoms): 231 to 452 s each on 16 vCPUs (AMD EPYC, Intel Xeon).", "r²SCAN response to a field in VASP, 4 runs (97 atoms): 616 to 2,005 s each on 16 vCPUs (AMD EPYC, Intel Xeon).", "r²SCAN+rVV10 force constants in VASP, 4 runs (97 atoms): 525 to 729 s each on 16 vCPUs (AMD EPYC, Intel Xeon).", "r²SCAN+rVV10 elastic constants in VASP, 6 runs (97 to 102 atoms): 781 to 1,118 s each on 16 vCPUs (AMD EPYC, Intel Xeon).", "HSE06 levels in VASP, 4 runs (97 atoms): 99 to 174 s each on 16 vCPUs (AMD EPYC, Intel Xeon).", "r²SCAN optical spectrum in VASP, 4 runs (97 atoms): 490 to 691 s each on 16 vCPUs (AMD EPYC)."]}